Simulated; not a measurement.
{"formula": "CoUO4", "space_group": "Imma", "property": "magnetic ground state among collinear orders", "method": {"name": "r²SCAN+U (U = 2.3 eV on Co and 1 eV on uranium)", "program": "dft", "known_error": "On oxides and halides with a U in our tests, it told rightly whether a magnet has a net moment or is an antiferromagnet in 158 of 184, missed measured ordered moments by 0.3 μB on average, and gave an order to 10 of 11 that really have none."}, "notes": ["The moments are spins alone, and a site's is that within a sphere whose radius is about 0.4 of its atom's shortest bond.", "The values with spin–orbit coupling rest on a further run, with no atom moved and the spins started along c. All the others leave it out.", "In our tests on oxides, the gap in r²SCAN with a U missed measured ones by 0.5 eV on average, and was about as often too wide as too narrow.", "With spin–orbit coupling a gap in r²SCAN+U is usually too narrow, so it needn't be nearer the real one than the gap without."], "caution": "Some of these results are doubtful; see the notes after them.", "values": {"magnetic_order": "antiferromagnetic", "kind_of_order_is_decided_in_this_method": true, "net_moment_μB_per_formula_unit": 0.0, "site_moments_μB": {"Co": [2.57, -2.57]}, "with_spin_orbit": {"sizes_of_spin_moments_μB": {"Co": 2.56}}, "without_it_on_the_same_k_points": {"sizes_of_spin_moments_μB": {"Co": 2.57}}, "list_of_orders": [{"order": "the ground state's order (spins opposed in all of the Co–Co pairs at 3.49 Å and half at 4.60 Å)", "energy_meV_per_magnetic_atom": -1.5}, {"order": "spins opposed in half of the Co–Co pairs at 3.49 Å and half at 4.60 Å", "energy_meV_per_magnetic_atom": -0.5}, {"order": "spins opposed in none of the Co–Co pairs at 3.49 Å and half at 4.60 Å", "energy_meV_per_magnetic_atom": 0.0}, {"order": "parallel spins", "energy_meV_per_magnetic_atom": 0}]}, "structure": {"cell": {"a": 6.504, "b": 6.984, "c": 6.519}, "sites": [["Co", "4a", 0, 0, 0], ["U", "4e", 0, 0.25, 0.4707], ["O", "8h", 0, 0.0216, 0.6953], ["O", "8i", 0.2006, 0.25, 0.028]], "relaxed_in": "r²SCAN+U (U = 2.3 eV on Co and 1 eV on uranium)", "starting_structure": "a measured one from the Crystallography Open Database"}, "measured": ["The measured magnetic order of its Co atoms is antiferromagnetic, at low temperature (Bertaut et al., Journal de Physique et le Radium, 1962).", "A real order can be non-collinear, or repeat over a longer distance than any of the few arrangements that are calculated."], "ground_state": {"method": "r²SCAN+U", "program": "dft", "energy_above_hull_meV_per_atom": 10}, "notes_on_the_results": {"notes": ["By their coarse meshes of k-points, the list's energies can be several meV off.", "Spins are opposed in all of the Co–Co pairs at 3.49 Å and in half at 4.60 Å.", "This is the lowest state found from nine collinear starts. The list's distances and energies, per Co, are from rougher runs with fewer k-points, on the structure relaxed from parallel spins. With the full k-points, and relaxed only where that promised a gain, this state lies 1.6 meV per Co below parallel spins. Relaxing this order promised next to no gain, so its structure is the one to which the parallel start relaxed. The list leaves out further states, from +0.8 up.", "The electrons with a U may settle in several states, and this is the lowest that a search found in this cell."]}}